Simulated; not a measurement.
{"formula": "AuNpI5", "space_group": "C2/c", "property": "altermagnetism and spin splitting", "method": {"name": "r²SCAN+rVV10", "program": "dft", "known_error": "Its classing of a given order agreed with a second analysis for all 137 antiferromagnets in our tests, so it is as sure as the calculated order and structure."}, "notes": ["The values leave out spin–orbit coupling.", "The remaining notes are on the crystal's structure and ground state.", "A partly filled 5f shell has several states in r²SCAN, and a calculation can end in one that is up to 0.1 eV per atom above the lowest, with another gap and another ranking of the magnetic orders.", "The moments on neptunium are the spins alone, without the orbital moment, which opposes the spin and is usually as large or larger. The real moments on neptunium, and their order, may be quite different, or they may vanish.", "r²SCAN puts the filled 5f levels of neptunium too high and the empty ones too low, so the real gap may be much wider than r²SCAN's, as it was by 1.5 to 2 eV in our tests of three dioxides.", "r²SCAN+rVV10 can choose the wrong magnetic order, or give one to a crystal that really has none."], "caution": "Some of these results are doubtful; see the notes after them.", "values": {"is_altermagnet": false, "largest_spin_moment_within_a_sphere_μB": 3.17, "best_other_order_less_best_altermagnet_meV_per_magnetic_atom": -0.7}, "structure": {"cell": {"a": 11.463, "b": 10.174, "c": 11.21, "beta": 117.37}, "sites": [["Au", "4e", 0, 0.5833, 0.25], ["Np", "4c", 0.25, 0.25, 0], ["I", "4e", 0, 0.8512, 0.25], ["I", "8f", 0.1201, 0.1981, 0.1653], ["I", "8f", 0.1722, 0.4641, 0.4737]], "relaxed_in": "r²SCAN+rVV10", "starting_structure": "a calculated one from the Alexandria database"}, "ground_state": {"method": "r²SCAN+rVV10", "program": "dft", "energy_above_hull_meV_per_atom": 86, "magnetic_order": "antiferromagnetic"}, "notes_on_the_results": {"notes": ["In the calculated order, spins are parallel out to 5.89 Å, and opposed in half of the Np–Np pairs at 7.57 Å and in half at 7.66 Å. The real crystal's pattern can be another.", "It isn't an altermagnet, since a translation takes one spin's atoms to the other's, which makes the two spins' bands the same at every k-point. Of the orders that were searched, the best altermagnet lies within 1 meV per Np of it, which is too close to rank. That compares the best order of each sort on the structure and k-points of the search's rougher runs, and so leaves out what each gains by relaxing.", "The remaining notes are on the crystal's structure and ground state.", "The ground state's band edges weren't searched for again with spin–orbit coupling, so its gap with that may be too wide."]}}